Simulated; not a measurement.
{"formula": "Y2Co3Ni", "space_group": "R-3m", "property": "surface energy and work function", "of": {"face": "(1 0 -1 1)", "terminations": ["Co, with Y at 0.48 Å beneath it as cut", "Y, with Co2Ni at 1.55 Å beneath it as cut"]}, "method": {"name": "r²SCAN on a slab", "program": "dft", "known_error": "In our r²SCAN tests on four faces of Fe and Ni, work functions were 0.25 to 1.0 eV too low, and Fe's mean surface energy matched measurement; other magnets' are untested."}, "notes": ["The slab was started in the crystal's magnetic order, and no other was tried at the face.", "The surface stress is rough: in our test on one face of a metal, it went from 0.8 to 1.9 N/m with the mesh and the thickness.", "The moments are sizes, for each element's outermost atoms, however deep those lie. Each is within a sphere whose radius is about 0.4 of its atom's shortest bond, so a change in that bond at the face changes the value by that alone.", "The cut breaks 30.6 Y–Co (2.93 to 3.17 Å), 13.1 Y–Y (3.11 to 3.16 Å), 8.7 Co–Co (2.47 Å), 8.7 Y–Ni (2.92 Å) and 4.4 Co–Ni (2.63 Å) bonds per nm², for the two new faces together.", "The slab's two sides differ, so its energy and stress are their means, and any pair of numbers is in the order of the terminations.", "The slab is bare and stoichiometric. A learned potential (PET-OMat) chose its cut and starting positions, from which r²SCAN relaxed it, with its middle held. A reconstruction may have been missed, and no other thickness was tried.", "The remaining notes are on the crystal's structure and ground state.", "r²SCAN puts the magnetic metals Cr, Fe and Co too low in energy beside many of their compounds, so one that has been made can seem unstable, most of all where that element is among its competing phases.", "r²SCAN can give a metal moments that are too large, or that the real one lacks, and can choose the wrong order."], "values": {"mean_surface_energy_J_per_m2": 1.76, "work_function_eV": [3.18, 2.48], "mean_tensile_surface_stress_averaged_over_directions_N_per_m": 3.5, "outer_atoms_move_out_from_slab_middle_A": [{"Co": -0.31}, {"Y": -0.02}], "moment_within_spheres_of_topmost_atoms_μB": [{"Co": 1.88}, {"Co": 1.72}], "their_moment_within_spheres_in_the_crystal_μB": [{"Co": 1.57}, {"Co": 1.57}]}, "structure": {"cell": {"a": 4.932, "c": 13.248}, "sites": [["Y", "6c", 0, 0, 0.3806], ["Co", "9d", 0.5, 0, 0.5], ["Ni", "3a", 0, 0, 0]], "relaxed_in": "r²SCAN", "starting_structure": "a calculated one from the Alexandria database", "slab": {"atoms": 18, "thickness_A": 12.2, "surface_cell": {"a": 4.93, "b": 5.25, "gamma": 118.0}}}, "ground_state": {"method": "r²SCAN", "program": "dft", "energy_above_hull_meV_per_atom": 33, "magnetic_order": "ferromagnetic"}, "notes_on_the_results": {"notes": ["Another cut of this face gives 1.72 J/m²."]}, "run_times": {"this_property": ["The learned potential PET-OMat, first guess at the structure, which DFT may not use (6 atoms): 6 s on 4 vCPUs (AMD EPYC).", "The learned potential PET-OMat, screening and relaxations of candidate slabs, 3 runs (at most 96 atoms): from 43 s (1 face) to 6.1 min (12 faces) on 16 vCPUs, summing to 8.2 min.", "r²SCAN relaxation in a fixed cell, 7 runs (spin-polarised, cell with vacuum): from 29 s (18 atoms, 64 k-points, 4 steps) to 3.9 min (36 atoms, 35 k-points, 10 steps) on 16 vCPUs (AMD EPYC), summing to 12 min.", "r²SCAN single point, 14 runs (spin-polarised): from 21 s (6 atoms, 1,815 k-points) to 5.8 min (36 atoms, 64 k-points, cell with vacuum) on 16 vCPUs, summing to 22 min.", "Together these used 11 vCPU-hours.", "These runs were for 7 cuts of its faces together."]}}